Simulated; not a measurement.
{"formula": "RhPd3Cu12", "space_group": "P4/mmm", "property": "relaxed structure and formation energy", "method": {"name": "r²SCAN", "program": "dft", "known_error": "On alloys and other crystals with few anions or none in our tests, it missed measured formation enthalpies by 0.05 eV per atom and volumes by 1.5% on average. Its competing phases and elements may have used any of our builds. Put on one zero, their energies agreed within 0.13 meV per atom in nine of ten, but about one magnetic run in fifty ended in another state."}, "notes": ["A learned potential took the relaxation's first steps, and DFT finished it. No distortion of lower symmetry was looked for, except any that an order of spins or orbitals brings, so the crystal may be unstable against one.", "The hull is built from a list of measured and predicted phases of these elements, in the same method. Most of those were relaxed by a learned potential and then loosely by DFT, which in a few left the potential's cell as it was.", "In our tests the cohesive energies of 22 transition metals missed by 0.4 eV per atom on average, and a compound carries its elements' errors in proportion.", "The states at the Fermi level are averaged over about 0.1 eV.", "A label such as Pd1 counts that element's sites, in the structure's order.", "The formation energy is relative to fcc Rh, fcc Pd (ferromagnetic in r²SCAN, unlike the real metal; the moments lower that metal by about 10 meV per Pd atom) and fcc Cu.", "Our list of phases has no other structure of this formula, so none was compared."], "values": {"formation_energy_eV_per_atom": -0.062, "energy_above_hull_meV_per_atom": 15, "cohesive_energy_eV_per_atom": 4.09, "band_gap_eV": 0.0, "states_at_fermi_level_per_eV_per_atom": 0.49, "unenhanced_sommerfeld_coefficient_mJ_per_K2_per_mol_of_atoms": 1.16, "density_g_per_cm3": 9.98, "volume_Å3_per_atom": 12.32, "magnetic_order": "none", "dimensions_of_bonding": 3, "is_polar": false, "nearest_neighbours_Å": {"Cu–Cu": 2.58, "Rh–Cu": 2.58, "Pd–Cu": 2.59}, "neighbours": {"Rh": "12 Cu (8 at 2.58 and 4 at 2.59 Å) [cuboctahedron]", "Pd1 and Pd2": "12 Cu at 2.59 to 2.60 Å [cuboctahedron]", "Cu1": "8 Cu at 2.58 Å and 4 Rh at 2.59 Å [cuboctahedron]", "Cu2, Cu3 and Cu5": "4 Pd at 2.59 to 2.60 Å and 8 Cu at 2.59 to 2.60 Å [cuboctahedron]", "Cu4": "2 Rh at 2.58 Å, 8 Cu (2 at 2.58, 4 at 2.59 and 2 at 2.60 Å) and 2 Pd at 2.60 Å [cuboctahedron]"}, "shortest_distances_of_other_pairs_Å": {"Rh–Rh": 3.66, "Pd–Pd": 3.66, "Rh–Pd": 3.67}, "lowest_mixture_of_other_formulas": [{"formula": "PdCu3", "space_group": "P4/mmm", "share_of_atoms": 0.75, "formation_energy_eV_per_atom": -0.102, "structure_is_from": "the Materials Project"}, {"formula": "Cu", "share_of_atoms": 0.188}, {"formula": "Rh", "share_of_atoms": 0.062}], "energy_above_that_mixture_meV_per_atom": 15}, "structure": {"cell": {"a": 3.66, "c": 14.719}, "sites": [["Rh", "1a", 0, 0, 0], ["Pd", "1b", 0, 0, 0.5], ["Pd", "2g", 0, 0, 0.2495], ["Cu", "1c", 0.5, 0.5, 0], ["Cu", "1d", 0.5, 0.5, 0.5], ["Cu", "2h", 0.5, 0.5, 0.2493], ["Cu", "4i", 0, 0.5, 0.1237], ["Cu", "4i", 0, 0.5, 0.3746]], "relaxed_in": "r²SCAN", "before_relaxation": {"source": "a calculated one from the Alexandria database", "space_group": "P4/mmm", "cell": {"a": 3.71, "c": 14.901}, "sites": [["Rh", "1a", 0, 0, 0], ["Pd", "1b", 0, 0, 0.5], ["Pd", "2g", 0, 0, 0.2493], ["Cu", "1c", 0.5, 0.5, 0], ["Cu", "1d", 0.5, 0.5, 0.5], ["Cu", "2h", 0.5, 0.5, 0.2494], ["Cu", "4i", 0, 0.5, 0.1237], ["Cu", "4i", 0, 0.5, 0.3747]]}}, "notes_on_the_results": {"notes": ["No lower state came from starting with parallel or opposed spins."]}, "run_times": {"relaxation_and_ground_state": ["The learned potential PET-MAD, first guess at the structure, which DFT may not use (16 atoms): 10 s on 4 vCPUs (Intel Xeon).", "r²SCAN single point, 7 runs (16 atoms): from 21 s (196 k-points, light settings) to 47 s (196 k-points, spin-polarised, light settings) on 4 vCPUs (Intel Xeon), summing to 3.7 min.", "r²SCAN single point, 5 runs: from 22 s (32 atoms, 100 k-points, spin-polarised, light settings) to 61 s (32 atoms, 128 k-points, spin-polarised, light settings) on 16 vCPUs (Intel Xeon), summing to 3.2 min.", "r²SCAN relaxation (16 atoms, 196 k-points, 5 steps): 13 s on 16 vCPUs (Intel Xeon).", "r²SCAN single point with band energies (16 atoms, 256 k-points, bands at 123 k-points): 13 s on 16 vCPUs (Intel Xeon).", "Together these used 74 vCPU-minutes."]}}